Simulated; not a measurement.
{"formula": "La2Pd2O5", "space_group": "P4_2/m", "property": "Seebeck coefficient against doping and temperature", "of": {"carriers": "electrons"}, "method": {"name": "Boltzmann equation at a constant relaxation time, on HSE06's bands with spin–orbit coupling, as our own script fitted them to its levels and r²SCAN's", "program": "The DFT code and BoltzTraP2 26.3.1"}, "notes": ["BoltzTraP2 interpolated the bands from 79 k-points that symmetry leaves distinct, and misses further points near the edges by about 2 meV.", "Each mass is that of one parabolic band with as many electrons and the same conductivity or Seebeck coefficient.", "The values without an axis are for grains of all orientations side by side.", "While one sign of carrier conducts, the coefficient depends on how the relaxation time changes with energy, and not on its length. The second set of values has scattering in proportion to the density of states, which in doped crystals missed measurements by more, nearly always falling short, and sometimes had the wrong sign.", "Doping only moves the Fermi level in the static crystal's bands, which is crude at 10²¹ per cm³. Phonon drag and polarons are left out, and whether the crystal can be so doped or so heated isn't calculated.", "The remaining notes are on the crystal's structure and ground state.", "In our tests on compounds of Rh, Ir, Pd, Pt or Au with oxygen or a halogen, the gap in r²SCAN was typically 30 to 50% narrower than HSE06's, which may itself be too wide."], "caution": "Some of these results are doubtful; see the notes after them.", "values": {"net_doping_per_cm3": [1e+18, 1e+19, 1e+20, 1e+21], "seebeck_coefficient_microvolt_per_K": {"300 K": [-556, -359, -179, -85], "600 K": [-678, -481, -289, -128], "900 K": [-737, -539, -343, -158]}, "seebeck_coefficient_with_scattering_by_density_of_states_microvolt_per_K": {"300 K": [-489, -293, -115, -9], "600 K": [-587, -389, -197, -46], "900 K": [-654, -455, -260, -91]}, "seebeck_coefficient_by_axis_microvolt_per_K": {"a": {"300 K": [-549, -352, -171, -68], "600 K": [-660, -462, -271, -110], "900 K": [-719, -521, -325, -142]}, "c": {"300 K": [-566, -370, -192, -102], "600 K": [-701, -503, -312, -144], "900 K": [-756, -557, -361, -172]}}, "conductivity_over_relaxation_time_1e18_per_ohm_m_s": {"300 K": [0.017, 0.17, 1.6, 13], "600 K": [0.014, 0.14, 1.3, 11], "900 K": [0.011, 0.1, 1.0, 8.7]}, "conductivity_over_relaxation_time_by_axis_1e18_per_ohm_m_s": {"a": {"300 K": [0.015, 0.15, 1.4, 9.7], "600 K": [0.011, 0.11, 1.1, 7.7], "900 K": [0.008, 0.079, 0.77, 6.1]}, "c": {"300 K": [0.019, 0.19, 1.9, 20], "600 K": [0.018, 0.18, 1.8, 17], "900 K": [0.016, 0.16, 1.5, 14]}}, "fermi_level_above_the_conduction_band_bottom_eV": {"300 K": [-0.1, -0.04, 0.03, 0.17], "600 K": [-0.27, -0.15, -0.03, 0.13], "900 K": [-0.47, -0.29, -0.11, 0.09]}, "conductivity_mass_in_electron_masses": {"300 K": [1.7, 1.7, 1.8, 2.2], "600 K": [2.1, 2.1, 2.1, 2.6], "900 K": [2.7, 2.7, 2.7, 3.2]}, "seebeck_mass_in_electron_masses": {"300 K": [1.6, 1.6, 1.7, 3.0], "600 K": [2.1, 2.1, 2.2, 2.5], "900 K": [2.2, 2.2, 2.2, 2.2]}, "highest_power_factor_over_relaxation_time_1e10_W_per_m_K2_s": {"300 K": 9.5, "600 K": 18, "900 K": 22}, "doping_at_that_power_factor_per_cm3": {"300 K": 1e+21, "600 K": 7e+20, "900 K": 8e+20}, "seebeck_coefficient_at_that_power_factor_microvolt_per_K": {"300 K": -85, "600 K": -150, "900 K": -179}, "with_a_coefficient_of_at_least_100_microvolt_per_K": {"highest_power_factor_over_relaxation_time_1e10_W_per_m_K2_s": {"300 K": 8.3}, "doping_at_that_power_factor_per_cm3": {"300 K": 6e+20}, "seebeck_coefficient_at_that_power_factor_microvolt_per_K": {"300 K": -100}}, "gap_of_these_bands_eV": 2.84}, "structure": {"cell": {"a": 6.711, "c": 5.625}, "sites": [["La", "4j", 0.1078, 0.2632, 0], ["Pd", "4j", 0.4052, 0.6898, 0], ["O", "2e", 0, 0, 0.25], ["O", "8k", 0.2018, 0.5944, 0.2423]], "relaxed_in": "r²SCAN", "starting_structure": "a measured one from the Crystallography Open Database"}, "ground_state": {"method": "r²SCAN", "program": "dft", "energy_above_hull_meV_per_atom": 0, "magnetic_order": "none"}, "notes_on_the_results": {"notes": ["The bands are r²SCAN's, corrected by a fit to HSE06's own levels at 48 k-points. Near the edges the fit misses a point that is left out of it by about 11 meV, on average.", "The bands have a gap of 2.84 eV, against a gap of 1.45 eV in r²SCAN with spin–orbit coupling. HSE06 places f bands only roughly, so these results would be unreliable if the narrow f bands of La lay near a band edge, which this calculation doesn't tell.", "Within 0.3 eV of their bottom, the conduction bands have minima at Γ (one valley), at R (2 valleys, 0.14 eV higher) and at A (one valley, 0.28 eV higher). Near the valence band's top the fit misses one of HSE06's own levels by 44 meV. Valleys with a barrier of under 15 meV between them count as one.", "The highest power factor is sought among the dopings of 10¹⁷ to 10²¹ per cm³ that give the coefficient the carriers' own sign, and leave the Fermi level within 0.5 eV of the gap. At 300 K it is still rising at one of those limits. At 300 K its coefficient is under 100 μV/K in size, so the carriers' own conduction of heat would leave a poor thermoelectric."], "on_the_method": {"known_error": "In our only tests with gaps over 1 eV in r²SCAN, on three oxides and TiCoSb, whose gaps reach 2.2 eV, it fell short of all 14 measured coefficients, typically by a third."}}, "run_times": {"this_property": ["r²SCAN+SOC single point with band energies, 4 runs (18 atoms, 36 k-points): from 27 s (bands at 28 k-points) to 47 s (bands at 81 k-points) on 16 vCPUs (AMD EPYC), summing to 2.3 min.", "Gaussian-process model of a hybrid's correction to the bands, 4 runs: 1 to 2 s each on 4 vCPUs (AMD EPYC), summing to 7 s.", "HSE06+SOC single point with band energies, 7 runs (18 atoms, 3×3×3 k-mesh, bands at 6 k-points, light settings): 84 s to 2.6 min each on 32 vCPUs, summing to 13 min.", "BoltzTraP2, band interpolation and Boltzmann transport (18 atoms, 14 bands, 79 irreducible k-points): 5 s on 4 vCPUs (AMD EPYC).", "BoltzTraP2, band interpolation and search for valleys (18 atoms, 14 bands, 79 irreducible k-points): 3 s on 4 vCPUs (AMD EPYC).", "Together these used 7.5 vCPU-hours."]}}